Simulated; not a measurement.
{"formula": "HfMn3Pd12", "space_group": "P4/mmm", "property": "electric field gradients and quadrupole couplings", "method": {"name": "r²SCAN", "program": "dft", "known_error": "In our tests on 74 crystals, none a known magnet or with a U, 83 quadrupole couplings lay typically 10% from the measured ones, but small ones can be far off, and in four salts with nearly degenerate d orbitals Fe's Mössbauer splittings were mostly 1.6 to 3 times too large."}, "notes": ["Spin–orbit coupling is left out, which can move the gradients at and beside Hf. In our tests it moved some heavy elements' by next to nothing, and Bi's in Bi₂Se₃ by over half.", "The gradients are those of the magnetic state, whose order, uneven filling of the orbitals or slight distortion can give a site a gradient or an asymmetry that the structure's symmetry forbids. An NQR line leaves out the hyperfine field of that order, which would split it.", "The remaining notes are on the crystal's structure and ground state.", "r²SCAN can give a metal moments that are too large, or that the real one lacks, and can choose the wrong order."], "caution": "Some of these results are doubtful; see the notes after them.", "structure": {"cell": {"a": 3.933, "c": 15.633}, "sites": [["Hf", "1a", 0, 0, 0], ["Mn", "1b", 0, 0, 0.5], ["Mn", "2g", 0, 0, 0.254], ["Pd", "1c", 0.5, 0.5, 0], ["Pd", "1d", 0.5, 0.5, 0.5], ["Pd", "2h", 0.5, 0.5, 0.252], ["Pd", "4i", 0, 0.5, 0.1271], ["Pd", "4i", 0, 0.5, 0.3767]], "relaxed_in": "r²SCAN", "starting_structure": "a calculated one from the Alexandria database"}, "values": {"sites": null}, "ground_state": {"method": "r²SCAN", "program": "dft", "energy_above_hull_meV_per_atom": 5, "magnetic_order": "antiferromagnetic", "kind_of_order_is_decided_in_this_method": false}, "notes_on_the_results": {"notes": ["The gradients are for atoms at rest. Vzz is the tensor's principal value of largest size, in 10²¹ V/m², and η its asymmetry. C_Q is the size of eQVzz/h, for ⁵⁵Mn, which has spin 5/2 and Q = +330 mb (Stone, IAEA, INDC(NDS)-0833, 2021). A site's number counts its element's sites in the structure's order. None is given as a value, since a gradient at Mn didn't settle.", "The gradient at Mn1 didn't settle, since its Vzz of about +0.02 changes by 0.06 on a coarser mesh of k-points.", "At Mn2, Vzz = +0.198 along c and η = 0, so ⁵⁵Mn has C_Q = 1.58 MHz and its highest NQR line at 0.474 MHz. A coarser mesh of k-points changes it by 9%.", "By Löwdin's projections, Mn2's d orbitals hold 5.41 electrons, and dxy + dx²−y² − (dxz + dyz)/2 − dz² is 0.00, with z along the axis of Vzz. These counts move charge from anions to cations, so they compare only between sites with like neighbours, and to about 0.03 electron. A positive imbalance makes Vzz more positive, but uneven p orbitals, which aren't counted, often outweigh it.", "Vzz at other sites: Hf −1.70, Pd1 −9.90, Pd2 −0.79, Pd3 −2.55, Pd4 −6.28, Pd5 −2.19. Vzz at Pd2 is unsure, since it changes much with the k-points.", "At another element's site that isn't called unsure, a coarser mesh of k-points may change the gradient by up to a quarter, or by 0.04 × 10²¹ V/m² where it is small.", "The remaining notes are on the crystal's structure and ground state.", "The magnetic order is undecided, since the lowest states are too close to rank with confidence."]}, "run_times": {"this_property": ["r²SCAN single point with electric field gradients, 2 runs (32 atoms, spin-polarised): 47 s (200 k-points) and 47 s (128 k-points) on 16 vCPUs (AMD EPYC).", "r²SCAN single point (32 atoms, 576 k-points, spin-polarised): 5.8 min on 16 vCPUs (Intel Xeon).", "Together these used 2.0 vCPU-hours."]}}